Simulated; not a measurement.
{"reaction": "[Ir(H₂O)₆]³⁺ + C₃H₃N₂⁻ ⇌ [Ir(C₃H₄N₂)(OH)(H₂O)₄]²⁺ + H₂O", "what": "Binding of C₃H₃N₂⁻, to give Ir(III) with 1 × imidazole, at a net charge of +2", "ligand": {"name": "imidazole", "as_a_neutral_molecule": "C₃H₄N₂", "SMILES_without_its_movable_protons,_and_with_its_donors_numbered": "c1c[n-:1]c[n:2]1"}, "about": "An equilibrium in water at 25 °C and infinite dilution, of the sort that decides what wet etches, cleans and polishes dissolve and keep in solution. A complex here has one central atom, and is given in its lowest form found, with whatever number of bound waters that has. Ions and ligands are crossed to fill series, so many of these species would really precipitate, polymerise or react further, or form too slowly to be seen, and none of that is considered.", "series": ["Binding of C₃H₃N₂⁻, to give M(III) with 1 × imidazole, at a net charge of +2", "Binding of L, with a charge of −1, to give Ir(III) with 1 × L, at a net charge of +2", "Binding of C₃H₃N₂⁻, to give Ir(III) with n × imidazole, at a net charge of +3 − n"], "method": {"solvent": "There are two models of the water, both inside a continuum. The fuller one gives each solute 12 explicit outer waters, beyond any that are bound to its centre. The other has no outer waters. The continuum has no hydrogen bonds, and hydrates small or highly charged ions too weakly, so without outer waters a reaction that neutralises charge is often too favourable by many powers of ten.", "structures": "The learned potential OrbMol-v2, with a cheap continuum and corrections from DFT, searched the number of bound waters, the donors, the protons' places, the shape and the conformation. The lowest forms were then relaxed in B3LYP-D4 by PySCF, in C-PCM water with SMD's radii, with def2-SVP on H to F, def2-TZVP on heavier atoms (less the main groups' f functions), and diffuse functions on N, chalcogens and halogens. They were ranked by their free energy in ωB97M-V, the main method, less 8 kJ/mol for each bound water, which is our estimate of its gain from outer waters. The lowest was given outer waters, as were any close second and any likely form with one or two more bound waters, which may last only among outer ones. The lowest of those was then taken, by that method and the potential's vibrations, or by DFT's own where those were in doubt. It's used in every method. The model with no outer waters uses the form from which that cluster was begun, which needn't be its own lowest. Except under its clusters, a species is described below as it is with no outer waters.", "outer_waters": "The learned potential searched about 250 arrangements of the outer waters on that form, and B3LYP-D4 relaxed the whole of the likeliest cluster in which the solute keeps its protons and ligands. Its vibrations are from one-sided differences of DFT's forces, less the potential's estimate of their anharmonic error. A solute X has the chemical potential of X(H₂O)₁₂, less that of (H₂O)₁₂ at a twelfth of the liquid's concentration. One minimum so stands for the liquid's many arrangements. Bound waters may come off as it relaxes, which leaves more than 12 outer ones, and those further ones are subtracted at water's own chemical potential. The solute's conformation isn't searched again among the waters, so it may keep an inner hydrogen bond that they would really open. A free ligand, or an ion with only water's ligands, usually has the mean of two or three independent searches. Any CCSD(T) value with outer waters is ωB97M-V's, plus what CCSD(T) changes in the reaction without them, in which each proton is for this counted as H₃O⁺ less H₂O. There is none if a species has another form among the waters.", "free_energies": "All methods share the terms for nuclear motion: a rigid rotor with B3LYP-D4's unscaled harmonic vibrations, from differences of its forces, with Grimme's free-rotor entropy for modes under about 100 cm⁻¹. Small imaginary wavenumbers, which waters' nearly free turns often give, count as real. The terms include the spin's multiplicity and the symmetry number, which for a complex and its clusters is that of its donors on the nearest ideal polyhedron, halved if it's chiral and its ligand isn't. A linear complex has the whole molecule's, if that is larger. Other forms, conformers and orbital degeneracy aren't counted. Solutes are at 1 mol/L, and water is the pure liquid.", "energies": "Final energies are single points by PySCF, in the def2-TZVPD basis with density fitting, in SMD's continuum of water at 25 °C, with SMD18's radii for Br and I and at least 2 Å for each metal. Elements past Kr have def2's scalar-relativistic core potentials, and there is no other relativity, no spin–orbit coupling and no counterpoise correction. The second continuum is C-PCM, with 1.2 times the van der Waals radii (1.32 Å for H, and at least 2.4 Å for metals) and no surface tensions. The values in a vacuum are on the same structures. There most ions with two or more negative charges don't bind their last electrons, which only the basis holds in. CCSD(T) is a composite estimate of its basis limit in a vacuum, with ωB97M-V's solvation energy added: Hartree–Fock in quadruple zeta, MP2's correlation extrapolated from triple and quadruple zeta (both by PySCF), and Psi4's DLPNO-CCSD(T) less its local MP2 in triple zeta, with its normal cut-offs, but for a tight one on pairs and looser ones on triples. The bases are jun-cc-pV(n+d)Z for H, B to F and Al to Cl, cc-pwCVnZ for the d block, and aug-cc-pwCVnZ less its highest diffuse shell for the heavier p block, with core potentials from Cu on. The d block's outer cores and the heavier p block's d shells are correlated, and other cores are frozen. On 14 small reactions of ours, the local approximation was 0.014 eV (0.6% of their mean size) from canonical CCSD(T) on average, and at most 0.04 eV (3%), and bound every complex a little too weakly.", "water": "With outer waters, a water molecule's chemical potential is the step from (H₂O)₁₂ to (H₂O)₁₃, by the means of about 16 searches of each. Without them, it's that of one molecule in the continuum, at 55.34 mol/L.", "properties": "Charges, spins and Wiberg's bond orders are of ωB97M-V's orbitals in SMD, in intrinsic atomic orbitals that are built on the free atoms' Hartree–Fock orbitals. The frontier levels are that calculation's too, where the lowest empty one is often a diffuse state, and the dipole is about the centre of mass.", "tests": "Of 464 species that were searched again with twice the starts, 13 came out over 14 kJ/mol lower with outer waters, which is 2.5 powers of ten in a constant, and 13 as much higher. The largest fall was 25 kJ/mol. Of 925 searches of outer waters on ions that had several, 1 ended over 25 kJ/mol above their middle one, or the lower of two. Such a stray is left out, but wouldn't be noticed in a complex with a ligand, which nearly always has only one. In 189 reactions with no outer waters, ωB97M-V/def2-QZVPPD was 2.9 kJ/mol from the main method on average (4.2% of their free energies' mean size). In 189 reactions with no outer waters, ωB97M-V by Psi4 was 0.9 kJ/mol from the main method on average (1.3% of their free energies' mean size).", "runs": "The runs below include those on rival forms, whose warnings needn't apply to the forms that are used."}, "results": [{"model": "with 12 outer waters", "equation": "[Ir(H₂O)₆]³⁺ + C₃H₃N₂⁻ ⇌ [Ir(C₃H₄N₂)(OH)(H₂O)₄]²⁺ + H₂O", "known_error": "Against 553 binding constants that were measured, or follow from measured constants, ωB97M-V's values with 12 outer waters were 2.5 powers of ten off on average (50% of their mean size), with a mean error of +1.8. The other methods' average misses were: PBE0-D3(BJ) 3.3, r²SCAN-D4 2.9, CCSD(T) 2.5 (on 131). Between like-charged cases that differ only in the ion or the ligand, the 2741 changes were off by 67% of their measured mean size, and 92% of the 1754 of a power of ten or more had the right sign. Within one oxidation state, the 2708 changes were off by 67% of their measured mean size, and 92% of the 1736 of a power of ten or more had the right sign. The check of ωB97M-V, whose marks were 2 powers of ten, 50% and 85%, was missed. For the 270 with a ligand that we class, like this one, as binding by one donor, the mean error was +0.3, with a standard deviation of 1.9. For the 51 with this case's charges, the mean error was +0.3, with a standard deviation of 2.1. For the 24 with this ligand, the mean error was +1.0, with a standard deviation of 1.2. Too few have this ion to give an error for those.", "scatter": "Independent searches of one solute's outer waters scatter by about 6 kJ/mol, which here is a standard deviation of about 1.3 in the value.", "log₁₀ K of binding": {"ωB97M-V": 24.7, "PBE0-D3(BJ)": 25.0, "r²SCAN-D4": 25.5, "CCSD(T)": 26.7}, "agreement": "The 4 methods agree in sign, and span 2.0, or 8% of ωB97M-V's value. They share the structures and the model of the water, whose errors aren't in that spread."}, {"model": "with no outer waters", "equation": "[Ir(H₂O)₆]³⁺ + C₃H₃N₂⁻ ⇌ [Ir(C₃H₄N₂)(OH)(H₂O)₄]²⁺ + H₂O", "known_error": "Against 553 binding constants that were measured, or follow from measured constants, ωB97M-V's values with no outer waters were 9.3 powers of ten off on average (185% of their mean size), with a mean error of +9.3. The other methods' average misses were: PBE0-D3(BJ) 10.0, r²SCAN-D4 10.1, LC-ωPBE-D3(BJ) 10.4, CCSD(T) 9.1 (on 188). Between like-charged cases that differ only in the ion or the ligand, the 2741 changes were off by 121% of their measured mean size, and 93% of the 1754 of a power of ten or more had the right sign. Within one oxidation state, the 2708 changes were off by 120% of their measured mean size, and 93% of the 1736 of a power of ten or more had the right sign. The check of ωB97M-V, whose marks were 2 powers of ten, 50% and 85%, was missed. For the 270 with a ligand that we class, like this one, as binding by one donor, the mean error was +6.9, with a standard deviation of 5.1. For the 51 with this case's charges, the mean error was +10.5, with a standard deviation of 5.4. For the 24 with this ligand, the mean error was +1.2, with a standard deviation of 1.1. Too few have this ion to give an error for those.", "log₁₀ K of binding": {"ωB97M-V": 34.3, "PBE0-D3(BJ)": 36.4, "r²SCAN-D4": 36.9, "LC-ωPBE-D3(BJ)": 36.6, "CCSD(T)": 36.3}, "agreement": "The 5 methods agree in sign, and span 2.6, or 8% of ωB97M-V's value. They share the structures and the model of the water, whose errors aren't in that spread.", "in_another_continuum": {"ωB97M-V in C-PCM": 44.6}}], "free_energy's_parts_kJ_per_mol": {"ωB97M-V energy in a vacuum": -1573.4, "ωB97M-V SMD solvation": 1370.0, "B3LYP-D4 nuclear motion, with spin and symmetry": 7.4, "total with no outer waters": -195.9, "ωB97M-V change to the model with outer waters": 54.7, "total with 12 outer waters": -141.3}, "species": [{"species": "[Ir(H₂O)₆]³⁺", "spin": "singlet", "spins_tried": ["singlet"], "coordination_number": 6, "shape": "octahedral", "bonds_to_the_centre": [{"donor": "H₂O", "B3LYP-D4_lengths_Å": [2.059, 2.059, 2.06, 2.06, 2.06, 2.06], "ωB97M-V_bond_orders": [0.39, 0.39, 0.39, 0.39, 0.39, 0.39]}], "ωB97M-V_charges_e": {"Ir": 1.42, "H₂O, on average": 0.26}, "most_positive_proton": {"on": "O", "ωB97M-V_charge_e": 0.458, "B3LYP-D4_bond_length_Å": 0.976}, "ωB97M-V_levels_eV": {"highest filled": -10.728, "lowest empty": 0.213}, "ωB97M-V_dipole_D": 6.64, "ωB97M-V_SMD_solvation_energy_kJ_per_mol": -2016.6, "CCSD_T1_diagnostic": 0.0139, "B3LYP-D4_zero_point_energy_kJ_per_mol": 412.2, "B3LYP-D4_symmetric_stretch_of_the_bonds_to_the_centre_cm⁻¹": 523, "symmetry_number": 24, "searched": {"relaxations by the learned potential": 264, "constitutions ranked by DFT": 4, "forms that DFT began to relax": 5}, "its_clusters_with_outer_waters": [{"hydrogen_bonds_given_to_the_outer_waters": 12, "hydrogen_bonds_taken_from_them": 3, "ωB97M-V_charge_on_them_e": 0.99, "B3LYP-D4_bonds_to_the_centre_Å": {"H₂O": [2.054, 2.056, 2.067, 2.069, 2.071, 2.079]}, "ωB97M-V_chemical_potential_less_that_with_no_outer_waters_kJ_per_mol": -102.0}, {"hydrogen_bonds_given_to_the_outer_waters": 12, "hydrogen_bonds_taken_from_them": 2, "ωB97M-V_charge_on_them_e": 0.99, "B3LYP-D4_bonds_to_the_centre_Å": {"H₂O": [2.05, 2.05, 2.054, 2.073, 2.081, 2.084]}, "ωB97M-V_chemical_potential_less_that_with_no_outer_waters_kJ_per_mol": -105.2}, {"hydrogen_bonds_given_to_the_outer_waters": 12, "hydrogen_bonds_taken_from_them": 3, "ωB97M-V_charge_on_them_e": 1.0, "B3LYP-D4_bonds_to_the_centre_Å": {"H₂O": [2.056, 2.058, 2.064, 2.066, 2.076, 2.078]}, "ωB97M-V_chemical_potential_less_that_with_no_outer_waters_kJ_per_mol": -105.7}]}, {"species": "C₃H₃N₂⁻", "spin": "singlet", "ωB97M-V_most_negative_donor's_charge_e": -0.58, "ωB97M-V_levels_eV": {"highest filled": -7.769, "lowest empty": 1.489}, "ωB97M-V_dipole_D": 1.73, "ωB97M-V_SMD_solvation_energy_kJ_per_mol": -265.9, "CCSD_T1_diagnostic": 0.0125, "B3LYP-D4_zero_point_energy_kJ_per_mol": 152.1, "symmetry_number": 2, "searched": {"relaxations by the learned potential": 132, "constitutions ranked by DFT": 1, "forms that DFT began to relax": 1}, "its_clusters_with_outer_waters": [{"hydrogen_bonds_given_to_the_outer_waters": 0, "hydrogen_bonds_taken_from_them": 4, "ωB97M-V_charge_on_them_e": -0.36, "ωB97M-V_chemical_potential_less_that_with_no_outer_waters_kJ_per_mol": 6.2}, {"hydrogen_bonds_given_to_the_outer_waters": 0, "hydrogen_bonds_taken_from_them": 4, "ωB97M-V_charge_on_them_e": -0.37, "ωB97M-V_chemical_potential_less_that_with_no_outer_waters_kJ_per_mol": -1.5}, {"hydrogen_bonds_given_to_the_outer_waters": 0, "hydrogen_bonds_taken_from_them": 4, "ωB97M-V_charge_on_them_e": -0.36, "ωB97M-V_chemical_potential_less_that_with_no_outer_waters_kJ_per_mol": -8.1}]}, {"species": "[Ir(C₃H₄N₂)(OH)(H₂O)₄]²⁺", "spin": "singlet", "spins_tried": ["singlet"], "coordination_number": 6, "shape": "octahedral", "opposite_each_other": ["H₂O and H₂O", "H₂O and OH", "H₂O and ring N of C₃H₄N₂"], "bonds_to_the_centre": [{"donor": "ring N of C₃H₄N₂", "B3LYP-D4_lengths_Å": [2.011], "ωB97M-V_bond_orders": [0.54]}, {"donor": "OH", "B3LYP-D4_lengths_Å": [1.998], "ωB97M-V_bond_orders": [0.58]}, {"donor": "H₂O", "B3LYP-D4_lengths_Å": [2.069, 2.069, 2.115, 2.134], "ωB97M-V_bond_orders": [0.38, 0.38, 0.29, 0.28]}], "ωB97M-V_charges_e": {"Ir": 1.32, "C₃H₄N₂": 0.35, "H₂O, on average": 0.22, "OH": -0.56}, "the_ligands'_movable_protons_are_on": {"ring N": 1}, "most_positive_proton": {"on": "O", "ωB97M-V_charge_e": 0.451, "B3LYP-D4_bond_length_Å": 0.975}, "ωB97M-V_levels_eV": {"highest filled": -9.15, "lowest empty": 0.392}, "ωB97M-V_dipole_D": 8.12, "ωB97M-V_SMD_solvation_energy_kJ_per_mol": -881.7, "CCSD_T1_diagnostic": 0.0151, "B3LYP-D4_zero_point_energy_kJ_per_mol": 501.3, "symmetry_number": 1, "searched": {"relaxations by the learned potential": 176, "constitutions ranked by DFT": 6, "forms that DFT began to relax": 10}, "B3LYP-D4_harmonic_wavenumbers_cm⁻¹": "55 72 84 104 106 115 132 158 168 174 193 200 212 217 231 264 285 293 418 434 461 498 584 597 614 616 653 658 671 681 753 764 774 802 850 854 887 929 975 985 1081 1099 1143 1215 1286 1377 1465 1549 1585 1590 1596 1603 1610 3281 3295 3299 3594 3675 3686 3706 3716 3750 3753 3778 3781 3784", "B3LYP-D4_atoms_Å": "Ir 0.000 0.000 0.000; C -2.459 1.472 -3.058; C -1.940 0.453 -2.304; N -1.073 1.002 -1.373; C -1.067 2.323 -1.559; N -1.896 2.629 -2.571; H -3.166 1.472 -3.883; H -2.120 -0.617 -2.359; H -0.487 3.046 -0.992; O 1.134 -1.094 1.411; O -0.450 1.455 1.400; O -1.563 -1.107 0.570; O 1.772 1.070 -0.518; O 0.432 -1.447 -1.415; H 1.792 -0.564 1.894; H 1.762 1.998 -0.222; H -1.370 1.375 1.716; H -2.386 -0.638 0.365; H -0.290 -2.104 -1.450; H -2.073 3.572 -2.916; H 0.106 1.391 2.199; H 1.942 1.106 -1.475; H 1.238 -1.952 -1.201; H 0.580 -1.520 2.090", "its_clusters_with_outer_waters": [{"hydrogen_bonds_given_to_the_outer_waters": 9, "hydrogen_bonds_taken_from_them": 4, "ωB97M-V_charge_on_them_e": 0.53, "B3LYP-D4_bonds_to_the_centre_Å": {"ring N of C₃H₄N₂": [2.009], "OH": [2.042], "H₂O": [2.064, 2.072, 2.101, 2.125]}, "ωB97M-V_chemical_potential_less_that_with_no_outer_waters_kJ_per_mol": -59.8}], "the_first_cluster's_B3LYP-D4_atoms_Å": "Ir 0.000 0.000 0.000; C -1.958 0.608 -3.650; C -1.457 -0.197 -2.659; N -0.898 0.615 -1.688; C -1.058 1.879 -2.084; N -1.695 1.902 -3.267; H -2.471 0.371 -4.578; H -1.455 -1.279 -2.573; H -0.720 2.759 -1.544; O 0.945 -0.687 1.775; O -1.021 1.457 1.046; O -1.506 -1.324 0.383; O 1.604 1.318 -0.320; O 0.991 -1.426 -1.131; H 1.487 0.034 2.190; H 1.340 2.284 -0.307; H -1.638 1.115 1.763; H -2.354 -0.945 0.107; H 0.488 -2.287 -1.131; H -1.943 2.760 -3.795; H -0.419 2.086 1.536; H 2.014 1.144 -1.223; H 1.946 -1.636 -0.871; H 0.266 -1.006 2.429; O 0.470 3.125 2.513; H -0.053 3.073 3.345; H 1.280 2.588 2.656; O -0.740 -3.451 -0.964; H -1.178 -2.746 -0.402; H -0.506 -4.164 -0.351; O -1.194 2.709 4.703; H -1.746 3.448 5.006; H -0.766 2.372 5.506; O -2.521 0.783 3.116; H -2.105 1.396 3.762; H -2.151 -0.106 3.313; O 5.075 -0.062 -1.691; H 5.806 -0.341 -2.265; H 5.455 0.618 -1.111; O 2.573 1.362 2.302; H 3.479 1.254 2.630; H 2.632 1.420 1.325; O -2.396 4.205 -4.754; H -1.634 4.697 -5.098; H -2.901 4.862 -4.249; O 0.910 3.889 -0.116; H 1.653 4.500 -0.233; H 0.727 3.886 0.848; O 3.454 -2.078 -0.607; H 3.534 -2.180 0.370; H 4.089 -1.381 -0.879; O 2.585 0.674 -2.669; H 3.503 0.402 -2.439; H 2.091 -0.159 -2.750; O -1.245 -1.642 2.962; H -1.486 -1.656 1.985; H -1.324 -2.550 3.291; O 3.230 -2.357 2.118; H 3.028 -3.275 2.356; H 2.359 -1.911 2.056"}], "run_times": ["a search by a learned potential (OrbMol-v2, with a cheap continuum), with single points by B3LYP-D4 in C-PCM water in PySCF, 3 runs (3 to 19 atoms): 18 to 113 s each on 8 vCPUs (AMD EPYC, Intel Xeon).", "relaxation of the likeliest forms by B3LYP-D4 in C-PCM water, in PySCF, 2 runs (19 to 24 atoms): 425 to 1,349 s each on 8 vCPUs (AMD EPYC).", "a search by a learned potential (OrbMol-v2, with a cheap continuum), with single points and forces by B3LYP-D4 in C-PCM water in PySCF, 2 runs (19 to 24 atoms): 163 to 402 s each on 8 vCPUs (AMD EPYC).", "relaxation of the likeliest forms by B3LYP-D4 in C-PCM water, in PySCF, 2 runs (3 to 8 atoms): 17 to 31 s each on 4 vCPUs (AMD EPYC).", "vibrations by B3LYP-D4 in C-PCM water, in PySCF, 2 runs (3 to 8 atoms): 5 to 59 s each on 4 vCPUs (AMD EPYC).", "def2-TZVPD single points in PySCF, in four functionals in SMD water, and in ωB97M-V also in C-PCM and a vacuum, 10 runs (3 to 24 atoms): 11 to 826 s each on 4 vCPUs (AMD EPYC, Intel Xeon).", "vibrations by B3LYP-D4 in C-PCM water, in PySCF, 2 runs (19 to 24 atoms): 270 to 767 s each on 16 vCPUs (AMD EPYC, Intel Xeon).", "a search of outer waters by a learned potential (OrbMol-v2, with a cheap continuum), 7 runs (44 to 60 atoms): 441 to 1,303 s each on 32 vCPUs (AMD EPYC, Intel Xeon).", "relaxation with outer waters by B3LYP-D4 in C-PCM water, in PySCF, 7 runs (44 to 60 atoms): 346 to 1,132 s each on 16 vCPUs (AMD EPYC, Intel Xeon).", "vibrations with outer waters by B3LYP-D4 in C-PCM water, in PySCF, 12 runs (44 to 60 atoms): 1,259 to 2,985 s each on 32 vCPUs (AMD EPYC, Intel Xeon).", "def2-TZVPD single points in PySCF, in three functionals in SMD water, 6 runs (44 to 55 atoms): 520 to 1,397 s each on 16 vCPUs (AMD EPYC).", "def2-TZVPD single points in PySCF, in three functionals in SMD water (60 atoms): 868 s on 32 vCPUs (AMD EPYC)."]}